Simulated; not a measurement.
{"material": "amorphous SiO₂/largely crystalline HfO₂ with an oxide layer of Ge, at 10.9×10¹⁴ cations/cm²", "family": "thinner and thicker dipole layers between amorphous silica and largely crystalline hafnia", "design": {"dopant": "Ge", "codopant": null, "share": 50, "cations": 12}, "added_cations_1e14_per_cm2": {"Ge": 10.88}, "method": "Learned potentials made this structure. NEP89 quenched the two films, and PET-MAD relaxed them, and then, with every mass set to 25 u, melted the middle of the stack at 5000 K, held it at 3200 K for 4.5 ps, cooled it to 1400 K in 9 ps and then to 100 K, and relaxed it. r²SCAN at 500 eV (PAW, Γ point, dipole correction) then relaxed it for up to 12 steps, towards 0.12 eV/Å. Atoms tagged 0 stayed where the potentials put them, and those tagged 2 moved as one body. The undoped stacks' and crystalline oxides' values were calculated beforehand in the DFT code, with the same PAW files. A threshold shift is the vacuum step of a blank, which is the same stack with a layer of HfO₂, less this stack's. The blank's layer has as many cations as this one. What HSE06 adds to the blank is taken from a blank with eight. No cell was tested for whether bonds still join the silica to the hafnia.", "check_against_measurements": "At this dose the method failed its check. With La, Al and Y, mean shifts from the blank were 0.37 V off, where predicting no shift gives 0.29, though the three came out in the measured order. From the stack with no layer, which wasn't the check's zero, they were 0.20 V off. The measured values were interpolated or scaled from other doses, and the other elements and quantities are unchecked at this one. No measured shift was compared for Ge.", "limits": "There is no silicon channel, gate metal or fixed charge, and the layer was put at the interface by hand. The potentials have no explicit long-range electrostatics. PET-MAD's energies favour large dipoles more than r²SCAN's do, so it probably exaggerates differences between layers. The slab's free faces can set its gap. The melt's height is fixed by an assumed volume for each oxide, which the added thickness mostly repeats.", "note": "This is one small glass. Its step scatters from glass to glass by 0.6 to 1.2 V, depending on the layer, so only the mean of many is a prediction. A state's shares are as the DFT code divides it among the atoms, and another division would give other shares.", "zero_of_the_shifts": "The blank only adds HfO₂ to HfO₂, which should shift nothing, yet its vacuum step lies 0.41 ± 0.05 V from that of the stack with no layer, for an unknown cause. So the zero of these shifts is unsure by about that much, and those from the blank were mostly more negative than the measured ones. This layer's mean shift is negative from the blank and positive from the stack with no layer, so the calculation doesn't show which way it moves a threshold.", "threshold_shift_of_all_cells_V": {"mean": -0.323, "standard_error": 0.074, "cells": 127, "mean_from_the_stack_with_no_layer": 0.088}, "r2SCAN": {"vacuum_step_hafnia_less_silica_eV": -1.076, "slab_gap_eV": 3.597, "highest_filled_state_shares": {"Si": 0.0, "O": 0.96, "Hf": 0.01, "Ge": 0.04}, "lowest_empty_state_shares": {"Si": 0.02, "O": 0.59, "Hf": 0.06, "Ge": 0.33}, "threshold_shift_V": -0.644, "largest_force_left_eV_per_angstrom": 0.216, "dopants": {"Ge": {"effective_coordination_number": 4.26, "oxygen_bond_angstrom": 1.785, "share_of_its_oxygens_on_Si": 0.21, "share_of_its_oxygens_on_Hf": 0.58}}, "Si_O_Si_bridges": 43, "oxygens_on_one_Si": 10, "O_O_bonds": 0}, "structure_from_the_learned_potentials": {"cell_angstrom": [10.5, 10.5, 31.0], "elements": "Si O O Si Si O O O O Si O O O Si O Si O Si O O O O Si O Si Si Si Si O O Si O O O Si Si Si Si O O O O Si O O O Si O O O O O O O O Si O O O O O O O O O Si O Si O Si O Si O O O Hf O O Hf O Hf Hf Hf O O Hf Hf O Hf O O O Hf O Hf O O O O O Hf Hf O O Hf O Hf O O O O O O Hf Hf O O Hf O O O O O Hf O Hf O O O Hf O Hf O O O Hf Hf O O Hf O O O O O Ge Ge O O Ge O O Ge O O O O O O O Ge O Ge O Ge O Ge O O O Ge Ge O O O O Ge Ge O O", "tags": "011110101110101011011100011100110011010010000101001111111101111000100001212211212121211222211211112122212211112111122122121122222212211212112121111111111111111111111111111111111111", "positions_angstrom": [[6.169, 8.598, 8.748], [1.833, 0.692, 13.479], [10.0, 3.114, 10.026], [8.538, 10.075, 11.181], [8.829, 5.998, 12.257], [3.147, 6.063, 6.989], [5.951, 6.458, 11.749], [7.966, 6.501, 6.246], [5.336, 8.252, 10.111], [0.795, 7.721, 13.012], [9.881, 0.806, 14.569], [3.481, 0.656, 8.409], [6.709, 4.383, 15.501], [1.668, 5.991, 7.679], [3.856, 9.098, 15.376], [1.436, 3.488, 6.38], [0.843, 2.849, 12.41], [2.136, 2.252, 13.203], [7.749, 8.847, 8.94], [6.158, 10.194, 17.445], [5.014, 1.314, 10.413], [1.814, 7.303, 14.246], [9.06, 3.06, 6.726], [9.16, 4.525, 7.37], [2.323, 1.757, 8.596], [0.119, 3.809, 11.336], [4.872, 5.26, 11.807], [2.042, 6.275, 10.725], [2.502, 4.258, 5.367], [5.231, 5.897, 5.589], [8.779, 7.793, 9.738], [9.332, 4.492, 12.012], [0.892, 1.212, 9.118], [1.892, 6.64, 9.159], [5.933, 8.103, 11.625], [8.454, 1.197, 13.965], [6.396, 6.218, 6.733], [0.649, 10.401, 14.23], [6.425, 4.864, 7.67], [9.197, 1.808, 7.759], [10.001, 6.781, 13.017], [5.918, 7.503, 7.589], [6.14, 3.351, 7.093], [2.119, 2.193, 7.044], [5.834, 2.175, 8.163], [2.962, 2.825, 9.674], [3.899, 4.96, 6.016], [2.43, 8.2, 17.349], [10.445, 3.09, 5.785], [4.702, 3.563, 6.344], [9.602, 8.904, 10.626], [3.424, 2.385, 12.245], [1.113, 4.991, 10.942], [4.66, 6.605, 15.162], [4.822, 4.596, 13.302], [4.13, 2.624, 10.821], [5.097, 3.936, 10.882], [8.84, 0.743, 10.071], [7.493, 2.953, 6.211], [0.923, 1.736, 16.346], [8.356, 6.701, 10.891], [1.562, 7.537, 11.606], [9.897, 5.869, 18.677], [9.209, 6.753, 8.577], [0.376, 6.528, 6.759], [5.028, 0.92, 8.827], [7.241, 9.088, 11.533], [9.854, 1.72, 9.241], [5.696, 10.062, 8.327], [9.309, 6.097, 7.129], [1.32, 4.409, 7.74], [2.453, 2.253, 16.169], [7.371, 10.18, 23.815], [7.43, 0.384, 20.251], [2.117, 2.445, 25.581], [5.621, 3.816, 24.106], [2.042, 1.175, 21.049], [2.871, 5.652, 17.793], [3.873, 6.4, 25.208], [2.397, 6.163, 21.918], [2.12, 3.815, 24.108], [3.886, 10.082, 17.552], [9.12, 9.067, 24.108], [5.501, 1.058, 21.584], [5.623, 5.255, 25.632], [7.351, 2.129, 21.563], [0.541, 6.633, 21.649], [7.369, 7.655, 23.624], [0.373, 6.402, 25.208], [0.368, 7.654, 23.624], [9.12, 7.696, 25.582], [5.522, 8.919, 21.942], [1.882, 9.805, 20.22], [5.622, 0.005, 25.631], [0.181, 1.277, 18.091], [2.458, 3.04, 17.624], [0.386, 4.761, 20.874], [8.983, 3.564, 21.949], [2.118, 7.695, 25.584], [9.293, 1.172, 21.732], [2.12, 9.066, 24.11], [7.372, 6.401, 25.208], [3.865, 7.654, 23.625], [9.569, 4.857, 15.423], [0.371, 1.152, 25.206], [0.37, 10.179, 23.818], [0.444, 2.719, 21.435], [3.241, 8.338, 19.73], [2.012, 0.127, 18.341], [6.378, 2.279, 17.279], [0.367, 2.403, 23.622], [4.082, 3.456, 19.731], [7.649, 6.45, 17.008], [8.947, 4.657, 20.08], [7.283, 7.375, 21.399], [9.12, 0.005, 25.632], [3.864, 2.403, 23.622], [5.665, 4.812, 20.38], [0.372, 4.931, 23.819], [2.121, 0.004, 25.632], [2.244, 3.458, 22.049], [5.618, 2.446, 25.577], [8.512, 4.132, 17.762], [3.853, 7.378, 21.547], [2.123, 5.253, 25.633], [3.871, 1.152, 25.206], [9.118, 2.446, 25.578], [3.871, 4.93, 23.818], [5.618, 7.696, 25.58], [9.121, 3.817, 24.106], [5.558, 4.738, 18.159], [7.371, 1.153, 25.205], [3.87, 10.179, 23.818], [7.292, 5.939, 19.889], [10.298, 2.667, 19.486], [5.62, 9.067, 24.107], [3.77, 2.284, 21.41], [7.366, 2.406, 23.621], [5.656, 6.266, 21.893], [6.925, 8.194, 17.642], [9.122, 5.255, 25.632], [8.758, 8.564, 18.608], [7.372, 4.932, 23.816], [2.227, 8.878, 21.995], [4.31, 6.222, 19.842], [8.21, 4.386, 14.448], [9.247, 5.739, 16.935], [5.156, 8.552, 12.985], [8.298, 2.806, 13.783], [5.759, 10.053, 20.514], [4.23, 3.914, 16.143], [7.251, 3.374, 20.02], [7.269, 0.864, 16.777], [2.426, 2.916, 14.648], [7.297, 0.766, 15.018], [3.598, 1.097, 16.343], [0.681, 7.86, 19.939], [8.856, 8.884, 21.815], [10.422, 10.332, 19.705], [4.903, 7.992, 17.678], [3.768, 4.139, 17.973], [1.151, 9.678, 15.588], [6.852, 3.927, 17.312], [6.49, 8.526, 19.776], [10.212, 7.635, 18.474], [5.561, 3.524, 21.982], [2.232, 8.314, 15.605], [7.7, 5.69, 13.409], [9.014, 6.274, 21.548], [6.728, 8.485, 15.551], [5.274, 8.217, 14.716], [4.974, 4.927, 14.982], [4.383, 0.108, 19.518], [8.872, 0.818, 17.445], [10.385, 7.215, 16.742], [3.504, 5.912, 11.266], [9.028, 10.243, 20.75], [3.579, 7.11, 18.439], [8.458, 0.474, 12.528], [0.254, 9.222, 13.193]]}, "structure_after_r2SCAN": {"cell_angstrom": [10.5, 10.5, 31.0], "elements": "Si O O Si Si O O O O Si O O O Si O Si O Si O O O O Si O Si Si Si Si O O Si O O O Si Si Si Si O O O O Si O O O Si O O O O O O O O Si O O O O O O O O O Si O Si O Si O Si O O O Hf O O Hf O Hf Hf Hf O O Hf Hf O Hf O O O Hf O Hf O O O O O Hf Hf O O Hf O Hf O O O O O O Hf Hf O O Hf O O O O O Hf O Hf O O O Hf O Hf O O O Hf Hf O O Hf O O O O O Ge Ge O O Ge O O Ge O O O O O O O Ge O Ge O Ge O Ge O O O Ge Ge O O O O Ge Ge O O", "tags": "011110101110101011011100011100110011010010000101001111111101111000100001212211212121211222211211112122212211112111122122121122222212211212112121111111111111111111111111111111111111", "positions_angstrom": [[6.169, 8.598, 8.748], [2.072, 0.832, 13.599], [9.93, 3.096, 10.09], [8.512, 10.077, 11.166], [8.842, 6.14, 12.27], [3.147, 6.063, 6.989], [5.948, 6.532, 11.753], [7.966, 6.501, 6.246], [5.304, 8.279, 10.092], [0.729, 7.861, 12.968], [10.044, 1.06, 14.378], [3.481, 0.656, 8.409], [6.752, 4.431, 15.444], [1.668, 5.991, 7.679], [3.585, 9.029, 15.441], [1.436, 3.488, 6.38], [0.859, 2.799, 12.374], [2.224, 2.369, 13.154], [7.749, 8.847, 8.94], [6.455, 10.354, 17.36], [5.037, 1.357, 10.398], [1.731, 7.373, 14.171], [9.06, 3.06, 6.726], [9.16, 4.525, 7.37], [2.323, 1.757, 8.596], [0.181, 3.816, 11.325], [4.895, 5.315, 11.771], [2.047, 6.231, 10.714], [2.502, 4.258, 5.367], [5.231, 5.897, 5.589], [8.772, 7.796, 9.728], [9.606, 4.73, 12.093], [0.892, 1.212, 9.118], [1.892, 6.64, 9.159], [5.86, 8.168, 11.626], [8.557, 1.302, 13.869], [6.396, 6.218, 6.733], [0.788, 10.573, 14.203], [6.425, 4.864, 7.67], [9.197, 1.808, 7.759], [9.77, 7.171, 13.08], [5.918, 7.503, 7.589], [6.14, 3.351, 7.093], [2.119, 2.193, 7.044], [5.834, 2.175, 8.163], [3.003, 2.858, 9.595], [3.899, 4.96, 6.016], [2.167, 8.216, 17.456], [10.445, 3.09, 5.785], [4.702, 3.563, 6.344], [9.574, 8.9, 10.638], [3.466, 2.49, 12.15], [1.308, 4.817, 10.808], [4.578, 6.571, 15.095], [4.932, 4.574, 13.23], [4.172, 2.701, 10.739], [5.102, 4.04, 10.773], [8.835, 0.721, 10.038], [7.493, 2.953, 6.211], [1.22, 1.928, 16.106], [8.33, 6.699, 10.855], [1.375, 7.413, 11.563], [10.124, 6.166, 18.367], [9.209, 6.753, 8.577], [0.376, 6.528, 6.759], [5.028, 0.92, 8.827], [7.184, 9.13, 11.528], [9.854, 1.72, 9.241], [5.696, 10.062, 8.327], [9.309, 6.097, 7.129], [1.32, 4.409, 7.74], [2.747, 2.55, 16.003], [7.536, 10.563, 23.644], [7.619, 0.74, 20.075], [2.282, 2.827, 25.41], [5.786, 4.199, 23.934], [2.227, 1.514, 20.834], [2.997, 5.818, 17.672], [4.038, 6.782, 25.037], [2.523, 6.538, 21.824], [2.286, 4.197, 23.936], [4.038, 10.309, 17.334], [9.285, 9.449, 23.937], [5.673, 1.396, 21.369], [5.789, 5.637, 25.46], [7.512, 2.493, 21.387], [0.677, 7.002, 21.491], [7.534, 8.037, 23.453], [0.538, 6.784, 25.037], [0.533, 8.036, 23.452], [9.286, 8.078, 25.41], [5.697, 9.267, 21.751], [2.036, 10.106, 20.056], [5.788, 0.387, 25.46], [0.508, 1.656, 17.904], [2.555, 3.157, 17.584], [0.549, 5.15, 20.68], [9.143, 3.942, 21.754], [2.283, 8.077, 25.412], [9.47, 1.554, 21.562], [2.285, 9.448, 23.938], [7.538, 6.784, 25.036], [4.031, 8.036, 23.454], [9.644, 4.883, 15.26], [0.536, 1.534, 25.034], [0.536, 10.562, 23.646], [0.609, 3.108, 21.245], [3.352, 8.599, 19.632], [2.227, 0.335, 18.134], [6.571, 2.428, 17.304], [0.532, 2.785, 23.45], [4.264, 3.718, 19.619], [7.851, 6.712, 16.639], [9.126, 5.027, 19.863], [7.454, 7.736, 21.223], [9.286, 0.387, 25.46], [4.029, 2.785, 23.451], [5.838, 5.159, 20.213], [0.538, 5.313, 23.647], [2.287, 0.386, 25.461], [2.409, 3.812, 21.875], [5.783, 2.829, 25.406], [8.636, 4.439, 17.651], [4.004, 7.696, 21.407], [2.289, 5.636, 25.462], [4.036, 1.535, 25.035], [9.283, 2.829, 25.406], [4.036, 5.312, 23.647], [5.784, 8.078, 25.408], [9.286, 4.199, 23.934], [5.663, 4.986, 17.987], [7.537, 1.535, 25.033], [4.035, 10.561, 23.647], [7.441, 6.308, 19.649], [10.509, 3.038, 19.307], [5.785, 9.449, 23.936], [3.923, 2.592, 21.299], [7.532, 2.788, 23.45], [5.836, 6.614, 21.71], [7.029, 8.352, 17.445], [9.287, 5.637, 25.46], [9.008, 8.789, 18.124], [7.537, 5.314, 23.644], [2.373, 9.252, 21.842], [4.374, 6.457, 19.731], [8.234, 4.415, 14.344], [9.39, 5.93, 16.681], [4.99, 8.603, 12.934], [8.287, 2.884, 13.572], [5.956, 10.376, 20.298], [4.239, 3.914, 16.103], [7.417, 3.732, 19.832], [7.54, 1.07, 16.759], [2.584, 3.219, 14.478], [7.496, 0.898, 15.015], [3.848, 1.325, 16.141], [0.757, 8.181, 19.78], [9.03, 9.265, 21.635], [10.602, 10.684, 19.514], [4.925, 8.22, 17.584], [3.851, 4.312, 17.934], [1.022, 9.784, 15.592], [6.981, 4.087, 17.285], [6.742, 8.844, 19.598], [10.524, 7.925, 18.153], [5.75, 3.875, 21.817], [1.836, 8.236, 15.697], [7.678, 5.696, 13.322], [9.155, 6.625, 21.348], [6.492, 8.614, 15.431], [5.01, 8.25, 14.679], [5.012, 4.928, 14.906], [4.575, 0.332, 19.288], [9.166, 1.235, 17.313], [10.624, 7.374, 16.361], [3.512, 6.013, 11.326], [9.223, 10.632, 20.575], [3.604, 7.33, 18.344], [8.469, 0.466, 12.508], [0.474, 9.447, 13.064]]}, "run_times": ["melt and quench of 2 cells with the learned potential PET-MAD, 64 runs (180 atoms): 3,212 to 9,440 s each on 4 vCPUs (AMD EPYC, Intel Xeon).", "r²SCAN relaxation, 128 runs (180 atoms): 86 to 940 s each on 16 vCPUs (AMD EPYC, Intel Xeon).", "HSE06 single point, 4 runs (180 atoms): 495 to 1,134 s each on 16 vCPUs (AMD EPYC)."]}